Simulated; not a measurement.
{"title": "Br₂ breaking its Br–Br bond, on a free monolayer of MoS₂, with one top S in 16 missing", "sort": "an etchant's dissociation", "process": "chemical etching, by neutral molecules or atoms in a vacuum, with no ions, light or solvent", "equation": "the surface + Br₂(g) → Br (held as an anion, with a Bader charge of -0.5, near the surface but with no covalent bond to it) + Br (on 3 Mo)", "notation": "A star marks an atom that is bound to the rest of the solid, a dot a dangling bond, and (g) one molecule or atom in the gas.", "surface": "a free monolayer of MoS₂, with one top S in 16 missing.", "molecules": ["Br₂, bromine"], "series": [{"series": "A molecule breaks one of its bonds on a bare surface (the surface: a free monolayer of MoS₂, with one top S in 16 missing)", "what_changes": "the etchant", "here": "Br₂"}, {"series": "A molecule breaks one of its bonds on a bare surface (the etchant: Br₂)", "what_changes": "the surface and its site", "here": "a free monolayer of MoS₂, with one top S in 16 missing"}], "method": {"slab": "The sheet has the bulk crystal's lattice, and one atom is held so that it can't drift. For this record DFT relaxed all but the 1 held atoms of the slab's 47 (Mo₁₆S₃₁), in a periodic cell of 12.69 by 12.69 Å at 120° (1.40 nm²) that is 20 Å high. The cell's sides and the held atoms' places were set beforehand, with our DFT code, another plane-wave PAW code.", "dft": "Plane-wave PAW DFT in VASP 6.6.1, with a cutoff of 500 eV, a 2×2 mesh of k-points shifted from Γ by 0.5 and 0.5 of a step, Gaussian smearing of 0.01 eV and a dipole correction. Each gas is one molecule in a box, at the same cutoff. The PAW datasets are VASP's Br_GW, Mo_sv_GW and S_h, whose projectors are applied in real space on slabs. Structures were converged on r²SCAN+rVV10's own forces, to 0.03 eV/Å unless a doubt says otherwise, by our optimiser, in which a learned potential only chooses the next point. Each energy is then a single point from a fresh start, with its total moment held at a whole number. Where a closed shell on a slab had orbitals that polarise easily, or a narrow gap, a start with opposed moments was tried too, and a triplet if that won, if the gap was narrow or, in r²SCAN+rVV10, if one atom had filled and empty levels close together. A molecule with a small gap was tried at other total moments. Other methods began from r²SCAN+rVV10's moments, and on a slab kept an open shell's total. The lowest state is given, and that search can miss a lower one. The values in HSE06-D3(BJ), rev-vdW-DF2 and RPBE are such single points on r²SCAN+rVV10's structures, and not those methods' own minima or saddles. RPBE has no dispersion term, so can put a state that dispersion binds, as it does a large adsorbed molecule, far too high. Short launches in RPBE start each run, seed its spins, and print the charges of r²SCAN+rVV10's orbitals, which they then hold still. Their energies and forces, of which VASP can warn, aren't used. HSE06's exact exchange is on VASP's coarser grid (PRECFOCK = Fast), which by an estimate puts about 1% of such cases off by 0.02 to 0.05 eV, or over 10% of a small value.", "search": "Paths were searched with the potential PET-MAD (PET-MAD-S 1.6, learned from r²SCAN without spin), with D3(BJ) added. From 8 choices of reacting atoms it relaxed 99 poses with the bonds half made, tried to climb from 9 of them to saddles, and drove the bonds from 10 other starts, and found 11 paths, repeats included. The choices were of these sorts: with only Br drawn to Mo; with Br drawn to Mo and Br to S; with Br drawn to Mo and Br to Mo. One of the lowest paths was then tried in DFT. A lower path, or another reaction altogether, may exist. Any barrier between the gas and the path's start wasn't searched for in DFT. Beside those counts, a second search from 29 new starts, with another learned potential, offered DFT two further paths. The lowest product was sought from poses of the whole gas, and then by 213 relaxations in another learned potential, with the fragments set down at random sites or as in like cases' products. DFT relaxed 4 of the forms that those searches gave. The times that are listed leave out those searches' runs on the potentials.", "zero_point_terms": "They are harmonic, from the vibrations of 7 atoms at and around the reacting bonds, with all the others held. DFT's are from central differences of 0.03 Å, which soften the turning of an X–H, so that a free H₂'s or HF's reads up to about 200i cm⁻¹. "}, "known_errors": ["This sort of step hasn't been checked against measurements. Where 17 saddles from the same search were set against experiments, mostly for small molecules on silicon and metals, r²SCAN+rVV10's energy from the gas was off by 0.38 eV on average (70% of their mean size), and too low in 16. These checks, and any counts of repeated searches, are from calculations in our DFT code, another code. The quickest 26 of 28 steps that were searched afresh in both codes had the same sort of outcome, though in one a search found only a part of the path. Their r²SCAN+rVV10 barriers and other energies differed by a mean 0.018 eV (under 2%), and by at most 0.05 eV but for two reaction energies (0.13 and 0.28 eV), whose searches probably found different products. The other 2 weren't compared.", "In a random 44 steps with a whole barrier, a harder search from another seed moved that by a mean 0.04 eV (3%), and lowered no highest saddle by over 0.05 eV, but in two it found only a barrier 0.3 or 0.5 eV (5 or 48%) higher. Of eight with a partial or stray path, it lowered one by 1.05 eV (75% of those barriers' mean). Of 11 with no barrier, it gave a saddle in one. ", "Energies are electronic ones, extrapolated to no smearing, with no zero-point, thermal or entropy terms and no spin–orbit coupling. They hold for this slab and coverage, and the slab's size wasn't varied for this case."], "reacting_bonds": {"mechanism_searched": "One Br–Br bond parts. The halves were drawn towards open atoms of the surface, but are free to end anywhere, or to part further.", "site_and_mechanism": "with only Br drawn to Mo", "bonds_to_break": ["Br48–Br49"], "pairs_that_the_search_drew_together": ["Mo20–Br48"]}, "outcome": "No barrier was found along this path. DFT followed it downhill to the reacted state. It starts 0.35 eV below the reactants apart, with the gas's nearest atom 3.7 Å from one of the surface's. At the path's end the molecule's bond is only stretched, by 30%. Its full parting wasn't followed, and may have a barrier, and a much lower product.", "values": [{"quantity": "barrier from the path's start to its end", "definition": "No saddle was found, in r²SCAN+rVV10. The other methods didn't test that.", "eV": {"r²SCAN+rVV10": 0.0}}, {"quantity": "reaction energy", "definition": "The energy of the path's end less that of the reactants apart. It's negative where the step releases energy. The product is the minimum in which this path ends, and may not be the lowest.", "eV": {"r²SCAN+rVV10": -2.07, "HSE06-D3(BJ)": -2.41, "rev-vdW-DF2": -2.12, "RPBE": -0.86}, "agreement": "The slab's 3 methods with dispersion agree on the sign, and span 0.34 eV, or 16% of r²SCAN+rVV10's value. RPBE, without dispersion, has the same sign as r²SCAN+rVV10.", "zero_point_term_to_add_eV": {"r²SCAN+rVV10": 0.03}}], "notes": ["A separate search over sites and conformers found no product of this equation alone that lies more than 0.05 eV below this path's."], "states": {"about": "All of these are r²SCAN+rVV10's, unless a key names another method. An atom's number is its place in the cell, and a bonded neighbour is any atom within about 1.3 times the sum of the covalent radii, which at a saddle can be a mere contact. Energies count from the surface before the step, with any arriving gas far away. A slab's gap and edges are those of the whole thin slab at its k-points, surface states and underside included, so they aren't the material's own. Those points omit Γ, so they can overstate even the slab's gap, and serve only to compare states. Where a molecule has no bound empty level, its LUMO is a state of its box. The dipole is the whole cell's, and is positive where its positive end is on top. Bader's charges are from VASP's smooth valence density, in basins that critic2 found, and in tests lay up to 0.23 e from those of our DFT code (about 6% of Si's, and 10% of H's). ", "in_order": [{"state": "the surface before the step", "is": "a minimum", "bonded_neighbours_Å": {"Mo20": "S16 2.37, S4 2.39, S1 2.39, S33 2.39, S36 2.39"}, "bader_charges_e": {"Mo20": 1.14}, "gap_eV": {"r²SCAN+rVV10": 1.22, "HSE06-D3(BJ)": 1.68}, "band_edges_from_the_vacuum_eV": {"r²SCAN+rVV10": {"highest_filled": -6.07, "lowest_empty": -4.85}, "HSE06-D3(BJ)": {"highest_filled": -6.28, "lowest_empty": -4.6}}, "dipole_e_Å": 0.0}, {"state": "the arriving gas", "is": "a molecule of Br₂", "lengths_Å": {"Br48–Br49": 2.29}, "bonded_neighbours_Å": {"Br48": "Br49 2.29", "Br49": "Br48 2.29"}, "bader_charges_e": {"Br48": 0.0, "Br49": 0.0}, "homo_lumo_gap_eV": {"r²SCAN+rVV10": 2.64, "HSE06-D3(BJ)": 3.7}}, {"state": "the path's start", "is": "no minimum, but the point from which DFT's free relaxation began, as the potential's search placed it", "energy_eV": -0.35, "lengths_Å": {"Br48–Br49": 2.32, "Mo20–Br48": 4.35}}, {"state": "the path's end", "is": "a minimum", "energy_eV": -2.07, "lengths_Å": {"Br48–Br49": 2.97, "Mo20–Br48": 2.6}, "bonded_neighbours_Å": {"Mo20": "S36 2.39, S16 2.40, S4 2.40, S33 2.40, S1 2.40, Br48 2.60", "Br48": "Mo31 2.60, Mo20 2.60, Mo32 2.63", "Br49": "none"}, "bader_charges_e": {"Mo20": 1.26, "Br48": -0.29, "Br49": -0.49, "sum over the atoms from the gas": -0.78}, "gap_eV": {"r²SCAN+rVV10": 1.21, "HSE06-D3(BJ)": 1.56}, "dipole_e_Å": -0.68, "other_bonds_since_the_reactants": "Mo31–Br48 and Mo32–Br48 formed"}]}, "structures": {"about": "Positions in Å of the reacting groups and the atoms that hold them, with the vacuum along +z. The minima and saddles are r²SCAN+rVV10's. The slab is periodic in its plane, so two bonded atoms may be printed a cell apart.", "the path's start": "S1 -4.76 11.91 6.05; S4 -3.21 9.21 6.08; S16 -6.37 9.19 6.04; Mo20 -4.82 10.08 7.60; Mo31 -6.37 7.41 7.61; Mo32 -7.91 10.08 7.60; S33 -4.82 11.88 9.18; S36 -3.28 9.19 9.19; Br48 -6.55 9.41 11.53; Br49 -6.93 9.89 13.77", "the path's end": "S1 -4.76 11.91 6.05; S4 -3.20 9.19 6.04; S16 -6.34 9.17 6.13; Mo20 -4.73 10.10 7.64; Mo31 -6.34 7.32 7.64; Mo32 -7.96 10.11 7.61; S33 -4.75 11.96 9.16; S36 -3.14 9.18 9.16; Br48 -6.34 9.17 9.46; Br49 -4.75 8.21 11.77"}, "run_times": ["search for the step's paths with the learned potential PET-MAD and D3(BJ) (49 atoms): 312 s on 16 vCPUs (AMD EPYC).", "starts for a second search with the learned potential PET-MAD and D3(BJ) (49 atoms): 109 s on 8 vCPUs (Intel Xeon).", "searches for saddles and their ends with a learned potential, and not DFT (49 atoms): 54 s on one shared H100.", "single points on a second search's paths with the learned potential PET-MAD and D3(BJ) (49 atoms): 51 s on 4 vCPUs (AMD EPYC).", "r²SCAN+rVV10 relaxation in VASP, with the learned potential PET-MAD choosing the steps, 6 runs (47 to 49 atoms): 562 to 3,387 s each on 32 vCPUs (AMD EPYC, Intel Xeon).", "r²SCAN+rVV10 single point in VASP, after a rough start in RPBE, 8 runs (47 to 49 atoms): 1,268 to 2,444 s each on 32 vCPUs (AMD EPYC, Intel Xeon).", "r²SCAN+rVV10 relaxation of a molecule in VASP, with the learned potential PET-MAD choosing the steps (2 atoms): 223 s on 8 vCPUs (AMD EPYC).", "r²SCAN+rVV10 single point of a molecule in VASP, after a rough start in RPBE (2 atoms): 199 s on 8 vCPUs (AMD EPYC).", "r²SCAN+rVV10 search for saddles and their ends in VASP, with the learned potential PET-MAD choosing the steps (49 atoms): 2,012 s on 32 vCPUs (AMD EPYC).", "rev-vdW-DF2 single point of a molecule in VASP, after a rough start in RPBE (2 atoms): 129 s on 8 vCPUs (Intel Xeon).", "RPBE single point of a molecule in VASP, after a rough start in RPBE (2 atoms): 41 s on 8 vCPUs (AMD EPYC).", "HSE06-D3(BJ) single point of a molecule in VASP, after a rough start in RPBE (2 atoms): 54 s on 8 vCPUs (Intel Xeon).", "rev-vdW-DF2 single point in VASP, after a rough start in RPBE, 2 runs (47 to 49 atoms): 839 to 1,114 s each on 16 vCPUs (AMD EPYC).", "RPBE single point in VASP, after a rough start in RPBE, 2 runs (47 to 49 atoms): 826 to 866 s each on 16 vCPUs (AMD EPYC).", "HSE06-D3(BJ) single point in VASP, after a rough start in RPBE, 2 runs (47 to 49 atoms): 4,076 to 6,545 s each on 32 vCPUs (AMD EPYC).", "r²SCAN+rVV10 force constants by finite differences in VASP, 2 runs (47 to 49 atoms): 2,500 to 3,881 s each on 32 vCPUs (AMD EPYC).", "r²SCAN+rVV10 force constants by finite differences in VASP (2 atoms): 281 s on 8 vCPUs (AMD EPYC)."]}